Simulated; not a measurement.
{"series": "Capture at the (+3/+2) level of defects on a site of O in Hf₀.₅Zr₀.₅O₂ in hafnia's polar orthorhombic form, with Hf and Zr in alternate (001) planes", "what_changes": "the atom that is put in", "about": "These values are gathered from the members' own records, and the series may have further members that aren't given here. A pair of members is compared in the methods that have both. The methods disagree on it if two put it in opposite orders, each by more than any stated margin, and it's otherwise too close to tell if one is within that margin. Signs are counted likewise. A percentage is null where the mean size is within the margin. Agreement between methods doesn't show that they're right.", "quantities": [{"quantity": "the level above the valence band, in eV", "methods_and_checks": ["DFT, in supercells of 120 to 224 sites, with the screened hybrid HSE06, r²SCAN with 1/ε∞ of exact exchange (DD-r²SCAN), the middle-range hybrid HISS and plain r²SCAN. Each has its own band edges and its own curves, along the line between the two charges' minima. A small v is a vacancy. HSE06's levels passed their lab check, missing 55 measured ones, mostly in Si, Ge and GaN, by 0.13 eV on average (10% of the gap), while HISS's and r²SCAN's failed it. HSE06's differences within a host missed by 0.14 eV, nearly their own mean size, its only three in oxides were about 0.4 eV too shallow, and no gate oxide or silicon nitride was checked."], "members": [{"member": "C_O", "note": "Its own record has further notes. In C_O(+3), C has left its site. In C_O(+2), C has left its site.", "HSE06": 2.96, "DD-r²SCAN": 3.37, "HISS": 3.59, "r²SCAN": 2.16}, {"member": "N_O", "note": "Its own record has further notes. In N_O(+3), N has left its site.", "HSE06": 1.75, "DD-r²SCAN": 1.89, "HISS": 2.21, "r²SCAN": 0.82}], "agreement": {"margin": 0.03, "all methods": {"on_each_member's_sign": {"agree": 2, "disagree": 0}, "on_each_pair's_order": {"agree": 1, "disagree": 0}}, "DD-r²SCAN against HSE06": {"on_each_member's_sign": {"agree": 2, "disagree": 0}, "on_each_pair's_order": {"agree": 1, "disagree": 0}, "mean_difference": 0.275, "mean_absolute_difference_as_percent_of_the_mean_size": 11.7, "mean_absolute_difference_in_changes_between_members_as_percent_of_their_mean_size": 22.3}, "HISS against HSE06": {"on_each_member's_sign": {"agree": 2, "disagree": 0}, "on_each_pair's_order": {"agree": 1, "disagree": 0}, "mean_difference": 0.545, "mean_absolute_difference_as_percent_of_the_mean_size": 23.1, "mean_absolute_difference_in_changes_between_members_as_percent_of_their_mean_size": 14.0}, "r²SCAN against HSE06": {"on_each_member's_sign": {"agree": 2, "disagree": 0}, "on_each_pair's_order": {"agree": 1, "disagree": 0}, "mean_difference": -0.865, "mean_absolute_difference_as_percent_of_the_mean_size": 36.7, "mean_absolute_difference_in_changes_between_members_as_percent_of_their_mean_size": 10.7}}}, {"quantity": "the mean of the two charges' relaxation energies, in eV", "methods_and_checks": ["DFT, in supercells of 120 to 224 sites, with the screened hybrid HSE06, r²SCAN with 1/ε∞ of exact exchange (DD-r²SCAN), the middle-range hybrid HISS and plain r²SCAN. Each has its own band edges and its own curves, along the line between the two charges' minima. A small v is a vacancy. These missed their lab check: 20 in HSE06, mostly in GaN, were too large by 0.17 eV on average (53% of their mean), as an offset and not a factor, though changes within a host were good to 28%."], "members": [{"member": "C_O", "note": "Its own record has further notes. In C_O(+3), C has left its site. In C_O(+2), C has left its site.", "HSE06": 1.13, "DD-r²SCAN": 1.16, "HISS": 1.21, "r²SCAN": 1.07}, {"member": "N_O", "note": "Its own record has further notes. In N_O(+3), N has left its site. r²SCAN's rests on an extended curve.", "HSE06": 2.95, "DD-r²SCAN": 3.08, "HISS": 3.29, "r²SCAN": 2.61}], "agreement": {"margin": 0.03, "all methods": {"on_each_member's_sign": {"agree": 2, "disagree": 0}, "on_each_pair's_order": {"agree": 1, "disagree": 0}}, "DD-r²SCAN against HSE06": {"on_each_member's_sign": {"agree": 2, "disagree": 0}, "on_each_pair's_order": {"agree": 1, "disagree": 0}, "mean_difference": 0.08, "mean_absolute_difference_as_percent_of_the_mean_size": 3.9, "mean_absolute_difference_in_changes_between_members_as_percent_of_their_mean_size": 5.5}, "HISS against HSE06": {"on_each_member's_sign": {"agree": 2, "disagree": 0}, "on_each_pair's_order": {"agree": 1, "disagree": 0}, "mean_difference": 0.21, "mean_absolute_difference_as_percent_of_the_mean_size": 10.3, "mean_absolute_difference_in_changes_between_members_as_percent_of_their_mean_size": 14.3}, "r²SCAN against HSE06": {"on_each_member's_sign": {"agree": 2, "disagree": 0}, "on_each_pair's_order": {"agree": 1, "disagree": 0}, "mean_difference": -0.2, "mean_absolute_difference_as_percent_of_the_mean_size": 9.8, "mean_absolute_difference_in_changes_between_members_as_percent_of_their_mean_size": 15.4}}}, {"quantity": "the classical barrier to capturing an electron, in eV, where the level is in the gap and the curves give one under 2.5", "methods_and_checks": ["DFT, in supercells of 120 to 224 sites, with the screened hybrid HSE06, r²SCAN with 1/ε∞ of exact exchange (DD-r²SCAN), the middle-range hybrid HISS and plain r²SCAN. Each has its own band edges and its own curves, along the line between the two charges' minima. A small v is a vacancy. These missed their lab check: half of 16 in HSE06 were 0.12 to 2.3 eV where the measured activation energy is under 0.09, so a high one doesn't show that the real capture is slow."], "members": [{"member": "C_O", "note": "Its own record has further notes. In C_O(+3), C has left its site. In C_O(+2), C has left its site."}, {"member": "N_O", "note": "Its own record has further notes. In N_O(+3), N has left its site. HSE06's, DD-r²SCAN's, HISS's and r²SCAN's rest on an extended curve.", "HSE06": 0.0, "DD-r²SCAN": 0.0, "HISS": 0.01, "r²SCAN": 0.0}]}, {"quantity": "the classical barrier to capturing a hole, in eV, where the level is in the gap and the curves give one under 2.5", "methods_and_checks": ["DFT, in supercells of 120 to 224 sites, with the screened hybrid HSE06, r²SCAN with 1/ε∞ of exact exchange (DD-r²SCAN), the middle-range hybrid HISS and plain r²SCAN. Each has its own band edges and its own curves, along the line between the two charges' minima. A small v is a vacancy. These missed their lab check: half of 16 in HSE06 were 0.12 to 2.3 eV where the measured activation energy is under 0.09, so a high one doesn't show that the real capture is slow."], "members": [{"member": "C_O", "note": "Its own record has further notes. In C_O(+3), C has left its site. In C_O(+2), C has left its site."}, {"member": "N_O", "note": "Its own record has further notes. In N_O(+3), N has left its site."}]}]}